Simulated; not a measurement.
{"subject": "Diffusion of H along the Σ5 (310)[001] symmetric tilt boundary of Ta (bcc)", "series": ["Solutes and the host's own atoms diffusing along the Σ5 (310)[001] symmetric tilt boundary of Ta (bcc), in which the moving element changes", "Diffusion of H along grain boundaries of Ta (bcc), in which the boundary changes", "Diffusion of H along the Σ5 (310)[001] symmetric tilt boundary of metals, in which the host changes"], "method": "Plane-wave PAW r²SCAN, at a cutoff of 510 eV, with no spin–orbit coupling, zero-point energy, tunnelling or entropy. The periodic cell has 152 sites and one defect, 9.9 Å from its images. Its size is fixed, as are the atoms at its second boundary, 13.5 Å away. The perfect crystal's cell has 128 sites, and meshes that are about as dense. A learned potential proposed the defect's forms and the hops between them, some of several atoms at once, within about 4.5 Å of the boundary. An optimiser of ours then relaxed on r²SCAN's forces the forms that might be lowest, and the forms and saddles of the lowest routes, aiming at 0.03 eV/Å, on 4 k-points and with a Gaussian smearing of 0.25 eV. Those runs had no spin. Hops in which atoms pass from site to site in a ring round the cell were left out. Each relaxed hop was traced from end to end, in steps that move no atom by more than about 0.7 Å, so a short one may have no points but its ends and its top. No frequencies were calculated. Each energy is a single point on 21 k-points, with a search for lower electronic states, extrapolated from a smearing of 0.15 eV. There the program solves a few k-points and interpolates to the rest, and the search's trials take a coarser mesh. The other methods are such single points on r²SCAN's deciding structures, on 21 k-points, scaled to their own volume of Ta: PBEsol (480 eV, lengths × 0.9924) and RPBE (480 eV, lengths × 1.0104). Lengths, charges and moments are r²SCAN's. A route is a chain of hops that carries H on without end, at least partly along the named direction, and its migration barrier is its highest point over that defect's lowest form. Each activation energy counts from the lowest state in its own cell, so where the boundary binds the mover it can have a higher one than the crystal and still carry more. An activation energy adds the cost of forming that defect from the lowest state of H in the same cell, with the host's atoms taken from or given to the perfect crystal. H was made to travel only as an interstitial.", "known_errors": "In random cases without a gap, a second search, twice as hard and on another potential, changed the easiest direction's value by 0.03 eV on average (2% of the mean value), and by over 0.1 eV in 4 of 32, and the other direction's by 0.02 eV on average (1% of the mean value), and by over 0.1 eV in 3 of 32. In tests, mostly of metals' grain boundaries, a new search in a cell of about twice the area changed the easiest direction's value by 0.15 eV on average (8% of the mean value), and by over 0.1 eV in 7 of 12, and the other direction's by 0.13 eV on average (6% of the mean value), and by over 0.1 eV in 3 of 11. One ordered boundary or interface at 0 K isn't a real one, which is more disordered and has many routes.", "lab_check": "This sort missed its lab check, of activation energies in metals. Differences between guests in one metal were off by 0.41 eV, or 148% of their measured size. Differences between metals' self-diffusion were off by 0.50 eV, or 54% of their measured size. Most guests' measurements are of the triple product, which includes segregation, and were compared with the route's top over the guest in the perfect crystal. The median of three of our higher-energy boundaries stood for a polycrystal. Each was taken in its easiest direction, though a real polycrystal needs the harder ones too.", "clean_boundary": {"method": "r²SCAN", "crystal": "bcc", "sigma": 5, "disorientation_deg": 36.87, "energy_J_m2": 1.425, "excess_volume_A": 0.3, "work_of_separation_J_m2": 4.27, "roomiest_hole_radius_A": 2.14, "roomiest_hole_radius_in_the_bulk_A": 1.85, "repeat_in_coincidence_cells": 3, "found_by": "A search of 6,943 trials on interatomic potentials, ranked by the learned PET-MAD, varied the grains' slide, the boundary's number of atoms and its repeat, at the crystal's composition. r²SCAN relaxed the lowest candidates, and this is the lowest of those that ended soundly, or the simplest that ties with it. Another form lies within 3% of its energy.", "parted_faces": "That work of separation is to the faces that its cut leaves. "}, "in_the_perfect_crystal": [{"defect": "H on a site", "searched": {"PET-MAD": {"starts": 5, "forms": 1}, "r²SCAN": {"forms": 1}}, "forms": [{"form": "A", "H": {"neighbours_A": {"Ta": [1.92, 2.25, 2.25, 2.26, 2.26]}, "next_atom_beyond_those_A": 3.69, "Voronoi_volume_A3": 14.1, "from_the_nearest_Ta_site_A": 1.46, "Bader_charge_e": -0.6}, "over_the_lowest_form_eV": {"r²SCAN": 0.0}}], "lowest_form_over_the_lowest_state_of_H_here_eV": {"r²SCAN": 2.78, "PBEsol": 2.75, "RPBE": 2.56}}, {"defect": "H as an interstitial", "searched": {"PET-MAD": {"starts": 18, "forms": 1, "paths": 12}, "r²SCAN": {"forms": 1, "paths": 1}}, "forms": [{"form": "A", "H": {"neighbours_A": {"Ta": [1.91, 1.91, 1.91, 1.91]}, "next_atom_beyond_those_A": 3.0, "Voronoi_volume_A3": 10.0, "Bader_charge_e": -0.73}, "over_the_lowest_form_eV": {"r²SCAN": 0.0}}], "lowest_form_over_the_lowest_state_of_H_here_eV": {"r²SCAN": 0.0, "PBEsol": 0.0, "RPBE": 0.0}, "main_hops": [{"hop": 1, "between_forms": ["A", "A"], "atoms_that_move_A": [["H", 1.17]], "H_at_the_top": {"neighbours_A": {"Ta": [1.85, 1.85, 1.88]}, "next_atom_beyond_those_A": 2.4, "Voronoi_volume_A3": 10.1, "Bader_charge_e": -0.72}, "top_over_its_two_ends_eV": {"r²SCAN": [0.19, 0.19]}, "top_over_the_lowest_form_eV": {"r²SCAN": 0.19}}], "lowest_route_in_any_direction": {"hops_in_a_repeat": 3, "repeat_A": 2.86, "highest_hop": 1, "migration_barrier_eV": {"r²SCAN": 0.19, "PBEsol": 0.19, "RPBE": 0.18}}}], "at_the_boundary": [{"defect": "H on a site", "searched": {"PET-MAD": {"starts": 29, "forms": 13}, "r²SCAN": {"forms": 1}}, "forms": [{"form": "A", "H": {"height_A": 1.2, "neighbours_A": {"Ta": [1.94, 1.97, 2.06, 2.06]}, "next_atom_beyond_those_A": 2.92, "Voronoi_volume_A3": 12.8, "from_the_nearest_Ta_site_A": 1.18, "Bader_charge_e": -0.66}, "over_the_lowest_form_eV": {"r²SCAN": 0.0}}], "lowest_form_over_the_lowest_state_of_H_here_eV": {"r²SCAN": 1.21, "PBEsol": 1.08, "RPBE": 1.11}}, {"defect": "H as an interstitial", "searched": {"PET-MAD": {"starts": 150, "forms": 75, "paths": 492}, "r²SCAN": {"forms": 6, "paths": 3, "further_tops_looked_at": 4}}, "forms": [{"form": "A", "H": {"height_A": 0.23, "neighbours_A": {"Ta": [1.98, 1.99, 1.99, 2.0]}, "next_atom_beyond_those_A": 3.08, "Voronoi_volume_A3": 12.0, "Bader_charge_e": -0.69}, "over_the_lowest_form_eV": {"r²SCAN": 0.0}}, {"form": "B", "H": {"height_A": 0.96, "neighbours_A": {"Ta": [1.93, 1.98, 2.01, 2.02]}, "next_atom_beyond_those_A": 3.04, "Voronoi_volume_A3": 11.5, "Bader_charge_e": -0.73}, "over_the_lowest_form_eV": {"r²SCAN": 0.06}}, {"form": "C", "H": {"height_A": 0.39, "neighbours_A": {"Ta": [1.95, 1.97, 2.0, 2.06]}, "next_atom_beyond_those_A": 2.91, "Voronoi_volume_A3": 11.7, "Bader_charge_e": -0.71}, "over_the_lowest_form_eV": {"r²SCAN": 0.17}}, {"form": "D", "H": {"height_A": 0.34, "neighbours_A": {"Ta": [1.94, 1.98, 2.02, 2.09]}, "next_atom_beyond_those_A": 2.92, "Voronoi_volume_A3": 11.5, "Bader_charge_e": -0.7}, "over_the_lowest_form_eV": {"r²SCAN": 0.21}}], "lowest_form_over_the_lowest_state_of_H_here_eV": {"r²SCAN": 0.0, "PBEsol": 0.0, "RPBE": 0.0}, "main_hops": [{"hop": 1, "between_forms": ["A", "C"], "atoms_that_move_A": [["H", 1.23]], "H_at_the_top": {"height_A": 0.28, "neighbours_A": {"Ta": [1.92, 1.94, 1.98]}, "next_atom_beyond_those_A": 2.43, "Voronoi_volume_A3": 12.0, "Bader_charge_e": -0.69}, "top_over_its_two_ends_eV": {"r²SCAN": [0.26, 0.09]}, "top_over_the_lowest_form_eV": {"r²SCAN": 0.26}}, {"hop": 2, "between_forms": ["A", "D"], "atoms_that_move_A": [["H", 1.29]], "H_at_the_top": {"height_A": 0.29, "neighbours_A": {"Ta": [1.88, 1.92, 1.92]}, "next_atom_beyond_those_A": 2.58, "Voronoi_volume_A3": 12.0, "Bader_charge_e": -0.68}, "top_over_its_two_ends_eV": {"r²SCAN": [0.28, 0.07]}, "top_over_the_lowest_form_eV": {"r²SCAN": 0.28}}, {"hop": 3, "between_forms": ["C", "D"], "atoms_that_move_A": [["H", 0.95]], "H_at_the_top": {"height_A": 0.04, "neighbours_A": {"Ta": [1.95, 2.0, 2.07, 2.33, 2.42]}, "next_atom_beyond_those_A": 3.0, "Voronoi_volume_A3": 11.7, "Bader_charge_e": -0.68}, "top_over_its_two_ends_eV": {"r²SCAN": [0.12, 0.07]}, "top_over_the_lowest_form_eV": {"r²SCAN": 0.28}}], "lowest_route_along_[001]": {"hops_in_a_repeat": 6, "repeat_A": {"[001]": 1.65, "[1-30]": 5.22}, "highest_hop": 3, "migration_barrier_eV": {"r²SCAN": 0.28, "PBEsol": 0.27, "RPBE": 0.26}}, "lowest_route_along_[1-30]": {"hops_in_a_repeat": 6, "repeat_A": {"[001]": 1.65, "[1-30]": 5.22}, "highest_hop": 3, "migration_barrier_eV": {"r²SCAN": 0.28, "PBEsol": 0.27, "RPBE": 0.26}}}], "result": {"in the perfect crystal": {"carried_in_r²SCAN_by": "H as an interstitial", "activation_energy_eV": {"r²SCAN": 0.19, "PBEsol": 0.19, "RPBE": 0.18}}, "along [001]": {"carried_in_r²SCAN_by": "H as an interstitial", "activation_energy_eV": {"r²SCAN": 0.28, "PBEsol": 0.27, "RPBE": 0.26}}, "along [1-30]": {"carried_in_r²SCAN_by": "H as an interstitial", "activation_energy_eV": {"r²SCAN": 0.28, "PBEsol": 0.27, "RPBE": 0.26}}, "segregation_energy_eV_negative_if_bound": {"r²SCAN": -0.15, "PBEsol": -0.19, "RPBE": -0.16}, "easiest_top_over_the_lowest_state_in_the_perfect_crystal_eV": {"r²SCAN": 0.13, "PBEsol": 0.08, "RPBE": 0.1}, "easiest_direction_less_the_perfect_crystal_eV": {"r²SCAN": 0.09, "PBEsol": 0.08, "RPBE": 0.08}, "agreement": "The methods agree on the sign. In r²SCAN, PBEsol and RPBE the activation energy is higher along the boundary. They span 0.01 eV, or 11% of the largest.", "with_the_segregation_energy_counted": {"about": "That difference plus the segregation energy is the change in the activation energy of the flux of H, while it's dilute and in equilibrium with the perfect crystal. A strongly bound one soon fills its sites, and then gains less.", "easiest_direction_less_the_perfect_crystal_eV": {"r²SCAN": -0.06, "PBEsol": -0.11, "RPBE": -0.08}, "agreement": "The methods agree on the sign. In r²SCAN, PBEsol and RPBE that flux has a lower activation energy along the boundary. They span 0.05 eV, or 45% of the largest."}, "log10_rates": {"about": "The common logarithm of (kT/h) exp(−E/kT), per second, with that activation energy as E. The prefactor is assumed, and entropies and correlation are left out, so it may be off by a few powers of ten.", "at_100_C": {"easiest direction": {"r²SCAN": 9.1, "PBEsol": 9.2, "RPBE": 9.4, "spread": 0.3}, "perfect crystal": {"r²SCAN": 10.3, "PBEsol": 10.3, "RPBE": 10.5, "spread": 0.2}}, "at_400_C": {"easiest direction": {"r²SCAN": 11.1, "PBEsol": 11.1, "RPBE": 11.2, "spread": 0.1}, "perfect crystal": {"r²SCAN": 11.7, "PBEsol": 11.7, "RPBE": 11.8, "spread": 0.1}}}}, "structures": {"of": "H as an interstitial, at the boundary, relaxed in r²SCAN", "cell_A": [[9.9145, 0.0, 0.0], [-3.3048, 10.4508, 0.0], [0.0, 0.0, 27.0863]], "boundary_at_z_A": 13.54, "symbols": "Ta Ta Ta Ta Ta Ta Ta Ta Ta Ta Ta Ta Ta Ta Ta Ta Ta Ta Ta Ta Ta Ta Ta Ta Ta Ta Ta Ta Ta Ta Ta Ta Ta Ta Ta Ta Ta Ta Ta Ta Ta Ta Ta Ta Ta Ta Ta Ta Ta Ta Ta Ta Ta Ta Ta Ta Ta Ta Ta Ta Ta Ta Ta Ta Ta Ta Ta Ta Ta Ta Ta Ta Ta Ta Ta Ta Ta Ta Ta Ta Ta Ta Ta Ta Ta Ta Ta Ta Ta Ta Ta Ta Ta Ta Ta Ta Ta Ta Ta Ta Ta Ta Ta Ta Ta Ta Ta Ta Ta Ta Ta Ta Ta Ta Ta Ta Ta Ta Ta Ta Ta Ta Ta Ta Ta Ta Ta Ta Ta Ta Ta Ta Ta Ta Ta Ta Ta Ta Ta Ta Ta Ta Ta Ta Ta Ta Ta Ta Ta Ta Ta Ta H", "lowest_form_A": [[3.7, 8.57, 0.0], [7.23, 5.45, 0.76], [2.65, 3.88, 0.76], [0.13, 5.2, 1.03], [0.39, 2.35, 1.96], [2.46, 6.86, 2.0], [3.29, 4.25, 25.09], [-0.44, 4.96, 25.13], [0.96, 2.58, 26.05], [1.83, 6.49, 26.32], [6.4, 8.06, 26.33], [4.52, 5.96, 27.08], [2.05, 13.8, 0.0], [5.58, 10.67, 0.76], [1.0, 9.1, 0.76], [-1.52, 10.42, 1.03], [-1.26, 7.58, 1.96], [0.81, 12.08, 2.0], [1.63, 9.47, 25.09], [-2.09, 10.19, 25.13], [-0.7, 7.81, 26.05], [0.17, 11.71, 26.32], [4.75, 13.28, 26.33], [2.87, 11.18, 27.08], [5.47, 7.64, 2.05], [5.13, 4.54, 2.74], [-1.28, 4.46, 3.18], [2.1, 4.33, 3.31], [6.99, 6.52, 4.1], [0.41, 6.52, 4.12], [3.8, 6.54, 4.28], [5.37, 8.66, 5.14], [3.78, 3.36, 5.23], [0.39, 3.35, 5.24], [0.41, 0.27, 6.23], [5.39, 5.5, 6.24], [2.04, 5.46, 6.27], [3.75, 7.61, 7.27], [2.05, 2.34, 7.3], [7.03, 7.58, 7.3], [7.05, 4.49, 8.31], [3.67, 4.49, 8.31], [0.42, 4.4, 8.41], [2.01, 6.52, 9.27], [5.38, 6.55, 9.4], [0.45, 1.33, 9.43], [5.32, 3.52, 10.26], [7.07, 8.61, 10.36], [2.33, 3.28, 10.82], [0.38, 5.41, 11.47], [3.38, 6.18, 11.55], [7.03, 5.47, 11.53], [5.64, 7.92, 12.52], [4.81, 3.92, 12.83], [0.2, 2.4, 12.8], [2.12, 4.49, 13.57], [2.9, 1.86, 13.55], [-0.57, 4.96, 14.33], [3.97, 6.62, 14.32], [6.45, 5.27, 14.62], [6.23, 8.09, 15.52], [4.18, 3.52, 15.58], [1.14, 2.79, 15.6], [1.46, 5.9, 16.31], [7.9, 5.99, 16.73], [4.49, 6.1, 16.86], [-0.39, 3.91, 17.64], [6.2, 3.93, 17.68], [2.81, 3.9, 17.82], [1.23, 1.78, 18.68], [2.83, 7.09, 18.78], [6.22, 7.1, 18.79], [6.19, 10.18, 19.78], [1.22, 4.94, 19.78], [4.57, 4.98, 19.82], [2.86, 2.84, 20.82], [4.55, 8.1, 20.85], [-0.42, 2.87, 20.85], [-0.44, 5.96, 21.85], [2.95, 5.96, 21.86], [6.19, 6.04, 21.95], [4.62, 3.92, 22.81], [1.24, 3.9, 22.96], [6.16, 9.13, 22.99], [1.28, 6.94, 23.78], [-0.46, 1.84, 23.91], [4.3, 7.15, 24.34], [6.3, 5.02, 25.04], [3.82, 12.86, 2.05], [3.47, 9.77, 2.74], [-2.93, 9.68, 3.17], [0.45, 9.55, 3.31], [5.34, 11.74, 4.1], [-1.24, 11.74, 4.12], [2.14, 11.77, 4.28], [3.72, 13.88, 5.14], [2.12, 8.58, 5.23], [-1.26, 8.57, 5.24], [-1.24, 5.49, 6.24], [3.73, 10.73, 6.24], [0.38, 10.68, 6.27], [2.1, 12.83, 7.27], [0.41, 7.56, 7.3], [5.37, 12.8, 7.31], [5.4, 9.72, 8.3], [2.01, 9.71, 8.31], [-1.23, 9.63, 8.4], [0.33, 11.75, 9.25], [3.71, 11.77, 9.42], [-1.2, 6.54, 9.44], [3.69, 8.73, 10.23], [5.41, 13.84, 10.39], [0.65, 8.51, 10.78], [-1.35, 10.66, 11.48], [1.64, 11.42, 11.54], [5.4, 10.7, 11.58], [3.98, 13.0, 12.51], [3.11, 9.2, 12.76], [-1.44, 7.6, 12.75], [0.4, 9.69, 13.53], [1.27, 7.09, 13.54], [-2.29, 10.21, 14.28], [2.27, 11.73, 14.3], [4.81, 10.45, 14.57], [4.53, 13.32, 15.49], [2.46, 8.82, 15.53], [-0.52, 8.02, 15.59], [-0.18, 11.1, 16.28], [6.22, 11.21, 16.71], [2.85, 11.34, 16.85], [-2.04, 9.15, 17.65], [4.53, 9.14, 17.67], [1.16, 9.12, 17.83], [-0.41, 7.01, 18.69], [1.18, 12.31, 18.77], [4.57, 12.31, 18.78], [4.54, 15.4, 19.78], [-0.43, 10.17, 19.79], [2.92, 10.21, 19.81], [1.21, 8.06, 20.82], [2.9, 13.33, 20.85], [-2.07, 8.1, 20.85], [-2.1, 11.18, 21.85], [1.3, 11.18, 21.86], [4.54, 11.26, 21.95], [2.97, 9.15, 22.81], [-0.42, 9.13, 22.96], [4.51, 14.35, 22.99], [-0.38, 12.16, 23.78], [-2.11, 7.06, 23.91], [2.65, 12.38, 24.34], [4.64, 10.25, 25.04], [7.86, 5.79, 13.32]], "top_of_the_easiest_route_A": [[3.7, 8.57, 0.0], [7.23, 5.45, 0.76], [2.65, 3.88, 0.76], [0.13, 5.2, 1.03], [0.39, 2.35, 1.96], [2.46, 6.86, 2.0], [3.29, 4.25, 25.09], [-0.44, 4.96, 25.13], [0.96, 2.58, 26.05], [1.83, 6.49, 26.32], [6.4, 8.06, 26.33], [4.52, 5.96, 27.08], [2.05, 13.8, 0.0], [5.58, 10.67, 0.76], [1.0, 9.1, 0.76], [-1.52, 10.42, 1.03], [-1.26, 7.58, 1.96], [0.81, 12.08, 2.0], [1.63, 9.47, 25.09], [-2.09, 10.19, 25.13], [-0.7, 7.81, 26.05], [0.17, 11.71, 26.32], [4.75, 13.28, 26.33], [2.87, 11.18, 27.08], [5.47, 7.64, 2.05], [5.12, 4.55, 2.74], [-1.28, 4.46, 3.17], [2.1, 4.33, 3.31], [6.99, 6.52, 4.1], [0.41, 6.52, 4.12], [3.79, 6.54, 4.28], [5.36, 8.66, 5.14], [3.77, 3.36, 5.23], [0.38, 3.35, 5.24], [0.4, 0.27, 6.23], [5.37, 5.5, 6.24], [2.03, 5.46, 6.27], [3.74, 7.61, 7.27], [2.04, 2.34, 7.3], [7.01, 7.58, 7.3], [7.04, 4.49, 8.3], [3.65, 4.49, 8.32], [0.4, 4.41, 8.4], [1.97, 6.52, 9.26], [5.36, 6.55, 9.42], [0.43, 1.33, 9.44], [5.33, 3.52, 10.23], [7.05, 8.62, 10.36], [2.29, 3.29, 10.8], [0.29, 5.42, 11.5], [3.31, 6.2, 11.54], [7.02, 5.5, 11.58], [5.61, 7.92, 12.5], [4.74, 3.94, 12.76], [0.2, 2.4, 12.79], [2.07, 4.49, 13.54], [2.9, 1.88, 13.55], [-0.61, 4.99, 14.32], [3.93, 6.59, 14.3], [6.44, 5.1, 14.62], [6.28, 8.06, 15.49], [4.11, 3.59, 15.54], [1.15, 2.82, 15.61], [1.5, 5.9, 16.28], [7.9, 5.98, 16.71], [4.53, 6.11, 16.84], [-0.37, 3.93, 17.65], [6.2, 3.91, 17.66], [2.82, 3.9, 17.84], [1.25, 1.78, 18.68], [2.84, 7.08, 18.77], [6.24, 7.08, 18.78], [6.2, 10.17, 19.78], [1.23, 4.94, 19.79], [4.58, 4.98, 19.81], [2.87, 2.84, 20.82], [4.56, 8.1, 20.84], [-0.41, 2.87, 20.85], [-0.44, 5.96, 21.85], [2.96, 5.96, 21.86], [6.2, 6.04, 21.95], [4.63, 3.92, 22.81], [1.24, 3.9, 22.96], [6.17, 9.12, 22.98], [1.28, 6.94, 23.78], [-0.46, 1.84, 23.91], [4.3, 7.15, 24.34], [6.3, 5.02, 25.04], [3.82, 12.86, 2.05], [3.47, 9.77, 2.74], [-2.94, 9.68, 3.17], [0.45, 9.56, 3.31], [5.33, 11.74, 4.1], [-1.25, 11.74, 4.12], [2.14, 11.77, 4.28], [3.71, 13.89, 5.14], [2.12, 8.58, 5.23], [-1.27, 8.58, 5.24], [-1.25, 5.49, 6.24], [3.72, 10.73, 6.24], [0.38, 10.68, 6.27], [2.09, 12.84, 7.27], [0.39, 7.56, 7.3], [5.36, 12.8, 7.31], [5.39, 9.72, 8.3], [1.99, 9.71, 8.31], [-1.25, 9.64, 8.4], [0.32, 11.75, 9.26], [3.71, 11.77, 9.42], [-1.22, 6.55, 9.44], [3.67, 8.74, 10.22], [5.39, 13.84, 10.37], [0.64, 8.53, 10.79], [-1.36, 10.66, 11.49], [1.66, 11.44, 11.55], [5.37, 10.72, 11.6], [3.99, 13.11, 12.52], [3.08, 9.19, 12.76], [-1.44, 7.65, 12.78], [0.42, 9.73, 13.54], [1.24, 7.11, 13.54], [-2.28, 10.24, 14.31], [2.31, 11.83, 14.31], [4.81, 10.4, 14.58], [4.61, 13.28, 15.51], [2.48, 8.82, 15.54], [-0.48, 8.05, 15.62], [-0.16, 11.13, 16.3], [6.25, 11.2, 16.71], [2.86, 11.32, 16.85], [-2.03, 9.15, 17.66], [4.56, 9.13, 17.66], [1.17, 9.12, 17.84], [-0.4, 7.01, 18.68], [1.19, 12.31, 18.78], [4.58, 12.31, 18.78], [4.55, 15.4, 19.78], [-0.42, 10.17, 19.79], [2.93, 10.21, 19.81], [1.22, 8.06, 20.82], [2.91, 13.33, 20.84], [-2.06, 8.09, 20.85], [-2.09, 11.18, 21.85], [1.3, 11.18, 21.86], [4.54, 11.26, 21.95], [2.97, 9.15, 22.81], [-0.41, 9.13, 22.96], [4.51, 14.35, 22.98], [-0.37, 12.16, 23.78], [-2.11, 7.06, 23.91], [2.65, 12.38, 24.34], [4.65, 10.25, 25.04], [6.83, 6.85, 13.58]]}, "run_times": ["search for forms and paths on the learned potential PET-MAD, 11 runs (128 to 153 atoms): 2 to 208 s each on 8 vCPUs (AMD EPYC, Intel Xeon).", "search for forms and paths on the learned potential PET-MAD (153 atoms): 1,639 s on 16 vCPUs (Intel Xeon).", "force constants on the learned potential PET-MAD, from which DFT's optimiser starts, 6 runs (152 to 153 atoms): 38 to 108 s each on 8 vCPUs (AMD EPYC, Intel Xeon).", "r²SCAN relaxations of forms, paths and saddles in the DFT code, 8 runs (152 to 153 atoms): 28 to 59 s each on one H100.", "r²SCAN single point, with a search for lower electronic states, in the DFT code, 13 runs (128 to 153 atoms): 55 to 84 s each on one H100.", "PBEsol stresses of the perfect crystal, for its lattice, in the DFT code (1 atoms): 38 s on 16 vCPUs (Intel Xeon).", "PBEsol single point, with a search for lower electronic states, in the DFT code, 10 runs (128 to 153 atoms): 18 to 49 s each on one H100.", "RPBE stresses of the perfect crystal, for its lattice, in the DFT code (1 atoms): 9 s on 16 vCPUs (Intel Xeon).", "RPBE single point, with a search for lower electronic states, in the DFT code, 10 runs (128 to 153 atoms): 19 to 52 s each on one H100.", "r²SCAN relaxations of forms, paths and saddles in the DFT code, 3 runs (128 to 129 atoms): 453 to 762 s each on 8 vCPUs (AMD EPYC 9755)."]}